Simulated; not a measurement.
{"formula": "CrZr3S6", "space_group": "R-3", "property": "altermagnetism and spin splitting", "method": {"name": "r²SCAN", "program": "dft", "known_error": "Its classing of a given order agreed with a second analysis for all 137 antiferromagnets in our tests, so it is as sure as the calculated order and structure."}, "notes": ["The remaining notes are on the crystal's structure and ground state.", "Without a U, r²SCAN can turn an insulating sulfide or selenide with moments into a metal, as r²SCAN did GaV₄S₈ in our tests, though most such metals had no gap in HSE06 either.", "r²SCAN can give a metal moments that are too large, or that the real one lacks, and can choose the wrong order."], "caution": "The crystal's structure or ground state is in some doubt; see the notes after the results.", "values": {"is_altermagnet": false, "largest_spin_moment_within_a_sphere_μB": 3.39}, "structure": {"cell": {"a": 6.256, "c": 18.162}, "sites": [["Cr", "3a", 0, 0, 0], ["Zr", "3b", 0, 0, 0.5], ["Zr", "6c", 0, 0, 0.174], ["S", "18f", 0.0055, 0.326, 0.0826]], "relaxed_in": "r²SCAN", "starting_structure": "a calculated one from the Alexandria database"}, "ground_state": {"method": "r²SCAN", "program": "dft", "energy_above_hull_meV_per_atom": 6, "magnetic_order": "antiferromagnetic"}, "notes_on_the_results": {"notes": ["In the calculated order, spins are parallel out to 6.26 Å, and opposed in all of the Cr–Cr pairs at 7.05 Å and in all at 9.43 Å. The real crystal's pattern can be another.", "It isn't an altermagnet, since a translation takes one spin's atoms to the other's, which makes the two spins' bands the same at every k-point. None of the orders that were searched is one.", "The remaining notes are on the crystal's structure and ground state.", "The Cr ions lie on a symmetry axis and, by a rough count from the net moment, may have their d level partly filled. Uniform strains that split it led to no clearly lower state, but no run started from a Jahn–Teller distortion that alternates from ion to ion. So r²SCAN could have missed a gap that needs such a distortion, or an order of the orbitals or charges."]}}